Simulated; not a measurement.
{"formula": "Sr3Zn2Ga", "space_group": "P4/mmm", "property": "plasma frequency and Fermi velocity", "method": {"name": "r²SCAN", "program": "The DFT code and BoltzTraP2 26.3.1", "known_error": "In our tests on 28 metals, its plasma frequencies missed the measured ones by 13% in the median and were mostly too high, most of all in the magnets Fe and FeSn, at 1.7 and 2.6 times the measured."}, "notes": ["BoltzTraP2 interpolated the bands from 300 irreducible k-points. The sums over the Fermi surface are at 300 K, without spin–orbit coupling. The plasma frequency is Drude's, unscreened. All electrons are taken to have one mean free path λ, which isn't calculated. Correlations that make electrons heavier are left out."], "values": {"plasma_frequency_eV": 4.49, "rms_fermi_velocity_1e5_m_per_s": 6.19, "resistivity_times_mean_free_path_1e-16_ohm_m2": 16.5, "lowest_plasma_frequency_eV": 3.97, "highest_plasma_frequency_eV": 4.73, "resistivity_times_mean_free_path_along_best_axis_1e-16_ohm_m2": 14.3, "resistivity_times_mean_free_path_along_worst_axis_1e-16_ohm_m2": 23.9}, "structure": {"cell": {"a": 3.888, "c": 11.628}, "sites": [["Sr", "1a", 0, 0, 0], ["Sr", "2g", 0, 0, 0.3352], ["Zn", "2h", 0.5, 0.5, 0.1694], ["Ga", "1d", 0.5, 0.5, 0.5]], "relaxed_in": "r²SCAN", "starting_structure": "a calculated one from the Alexandria database"}, "ground_state": {"method": "r²SCAN", "program": "dft", "energy_above_hull_meV_per_atom": 60, "magnetic_order": "none"}, "notes_on_the_results": {"notes": ["The plasma frequency is 4.73 eV in the ab plane and 3.97 along c, with a root mean square of 4.49. On their own k-mesh, these sums have 0.59 states per eV and atom at the Fermi level.", "The resistivity times λ is 14.3 × 10⁻¹⁶ Ω m² in the ab plane and 23.9 along c, with a harmonic mean of 16.5."]}, "run_times": {"this_property": ["r²SCAN single point with band energies, 2 runs (6 atoms, 256 k-points): 19 s (bands at 56 k-points) and 19 s (bands at 126 k-points) on 4 vCPUs (AMD EPYC).", "r²SCAN single point with band energies, 3 runs (6 atoms, 256 k-points): from 8 s (bands at 300 k-points) to 11 s (bands at 320 k-points) on 16 vCPUs (AMD EPYC), summing to 29 s.", "BoltzTraP2, band interpolation and Boltzmann transport, 3 runs (6 atoms, 7 bands): from 12 s (56 irreducible k-points) to 15 s (300 irreducible k-points) on 4 vCPUs (AMD EPYC), summing to 41 s.", "Together these used 13 vCPU-minutes."]}}